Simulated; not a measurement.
{"formula": "Bi2Te2Se", "space_group": "R-3m", "property": "point defect", "of": {"defect": "Te on Bi's site"}, "method": {"name": "r²SCAN+rVV10 supercell at one k-point, searched from several starting structures in PBEsol, corrected for its size, and set against HSE06's band edges", "program": "VASP 6.6.1, with our DFT code for the band edges and the permittivity, and pydefect 0.10.1 for the correction", "known_error": "This sort of defect wasn't checked systematically, but donors' levels deeper than 0.1 eV were 0.4 eV from measured ones on average, and anion vacancies' 0.6 eV; formation energies were 0.5 eV off for Schottky and Frenkel pairs, nearly all in halides, and a like calculation of neutral oxygen vacancies was 0.8 eV off."}, "notes": ["Charges from +1 to −1 were calculated, in a supercell of 50 atoms whose images lie 11.4 Å apart. There, at one mean-value k-point, away from Γ, VASP relaxed ten defect structures with PBEsol, and then, with r²SCAN+rVV10, the best at each charge that the defect held. A relaxation stops, often at its first step in the second functional, once it is predicted to gain under 4 meV more in the first or 8 meV in the second, and that gain is counted. One that runs out of steps may have up to 50 meV left. The size correction (after Kumagai and Oba) uses a static permittivity of 18 to 83 by axis.", "A DX centre isn't ruled out, since the search has missed that deep state of charge −1 in other such donors. Places off the site weren't searched at a charge of +1, and so small an ion may lie lower at one. Only the nearest neighbours are listed, so longer bonds may be left out.", "The remaining notes are on the crystal's structure and ground state.", "The ground state's two gaps alone don't show whether spin–orbit coupling has inverted the bands.", "Without spin–orbit coupling, the gap in r²SCAN+rVV10 of a compound of Pb, Bi or Po can be far wider than the real one, as it is in PbTe and Bi₂Te₃.", "With spin–orbit coupling a gap in r²SCAN+rVV10 is usually too narrow, unless the bands are inverted, so it needn't be nearer the real one than the gap without."], "structure": {"cell": {"a": 4.303, "c": 30.935}, "sites": [["Bi", "6c", 0, 0, 0.3931], ["Te", "6c", 0, 0, 0.2168], ["Se", "3a", 0, 0, 0]], "relaxed_in": "r²SCAN+rVV10", "starting_structure": "a calculated one from the Materials Project"}, "values": {"host_band_gap_eV": 0.71, "stable_charges": [1, 0], "transition_levels": [{"charges": "+1/0", "above_valence_band_eV": 0.7, "below_conduction_band_eV": 0.0, "kind": "shallow donor"}], "formation_energy_with_fermi_level_at_valence_band_top_eV": {"+1": 0.09, "0": 0.8, "-1": 1.56}, "formation_energy_with_fermi_level_in_mid_gap_eV": 0.45, "growth_for_these_energies": {"favours_the_defect": "most", "chemical_potentials_from_elements_at_0_K_eV": {"Te": 0.0, "Bi": -0.76}, "in_equilibrium_with": ["elemental Te", "solid Bi₄Te₃Se₃ from the Materials Project"]}, "opposite_growth": {"chemical_potentials_from_elements_at_0_K_eV": {"Te": -0.5, "Bi": 0.0}, "in_equilibrium_with": ["elemental Bi", "solid Bi₂Se₃ from the Materials Project"], "adds_to_formation_energy_eV": 1.26}}, "ground_state": {"method": "r²SCAN+rVV10", "program": "our DFT code", "energy_above_hull_meV_per_atom": 0, "magnetic_order": "none"}, "notes_on_the_results": {"notes": ["Aligned by the mean electrostatic potential, HSE06's valence-band top lies 0.15 eV below r²SCAN+rVV10's, and its conduction-band bottom 0.04 eV above r²SCAN+rVV10's, whose gap is 0.51 eV with the supercell's settings. These values leave out spin–orbit coupling, which narrows the ground state's gap by 0.31 eV. Unless it is said below, a deep level stays put while those edges move, so its depth changes by that edge's shift.", "The level (+1/0) is shallow: no deeper state of its electron was found by a search that began in PBEsol, and a hydrogen-like model with a calculated band mass of 0.14 free-electron masses binds it by under 0.01 eV. No negative state was found to be stable in the gap (though the crossing (+1/−1) lies only 0.03 eV inside the conduction band).", "At a charge of +1, it has 3 Te at 2.91 to 2.95 Å and 3 Se at 3.04 Å, where Bi had 3 Te at 3.04 Å and 3 Se at 3.10 Å.", "At a charge of −1 it or the atoms near it can rearrange, but the best such structure that was found misses being stable by 0.06 eV where it comes nearest: it has 2 Te at 2.86 Å and 3 Se at 3.09 to 3.26 Å, where Bi had 3 Te at 3.04 Å and 3 Se at 3.10 Å."]}, "run_times": {"this_property": ["Our DFT code, r²SCAN single point, 2 runs (5 atoms): 3 s (64 k-points) and 4 s (338 k-points) on 4 vCPUs (AMD EPYC).", "Our DFT code, r²SCAN single point with band energies, 3 runs (5 atoms): from 6 s (147 k-points, bands at 3 k-points) to 7 s (147 k-points, bands at 88 k-points) on 4 vCPUs (AMD EPYC), summing to 19 s.", "Our DFT code, HSE06 single point with band energies (5 atoms, 100 k-points, bands at 4 k-points): 6.5 min on 16 vCPUs (AMD EPYC).", "Our DFT code, r²SCAN DFPT Γ-point phonons, permittivity and Born charges with their ground state (5 atoms, 338 k-points, further k-points of its own for the field's response): 79 s on 16 vCPUs (AMD EPYC).", "pydefect, finite-size charge corrections, 9 runs: 2 to 4 s each on 4 vCPUs, summing to 26 s.", "Its runs, timed or not, include those on the perfect crystal, and any on an element, but not those behind its hull of competing phases."]}}